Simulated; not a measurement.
{"material": "amorphous Ti₀.₆Mg₀.₄O₁.₆ on GaN", "family": "amorphous insulators on GaN and silicon carbide", "design": {"channel": "GaN", "host": "Ti", "guest": "Mg", "share": 0.4, "nitrogen": 0}, "what": "one periodic stack of amorphous Ti₀.₆Mg₀.₄O₁.₆ and GaN(0001), with two interfaces", "formula": "Ga120Mg18Ti27H18N120O81", "method": "Quenched from the melt with the learned potential PET-MAD, and partly relaxed in r²SCAN with the channel's inner planes held. The barriers use this stack's line-up, HSE06 edges for the channel, and dielectric-dependent PBE0 edges for the vibrating glass. The channel is two mirrored halves, whose backs are capped with hydrogen and face each other across a gap.", "check_against_measurements": {"summary": "Barriers for holes were compared with 18 photoemission values from three groups, mostly of simple oxides on GaN. A change of insulator within one group's values was 0.63 eV off, against 1.03 eV for predicting no change, but among the metal oxides alone it was hardly better than predicting no change. Barriers for electrons failed the same check (1.6 eV off, no better than no change), and oxynitrides, the interface's own dipole and the other properties are unchecked.", "properties": {"barrier for holes": {"bar": "missed, with an error in a change of 0.63 eV, where 0.5 was allowed and predicting no change gives 1.03", "least_change_taken_as_resolved": "0.65 eV"}}, "failed": {"barrier for electrons": "an error in a change of 1.63 eV, against a bar of 0.50 and 1.60 for predicting no change"}}, "caveats": ["The hybrid's gaps of these glasses can miss those of real films by about 2 eV either way. Silica's is 9.9 eV against a measured 8.9 (Afanas'ev and Stesmans, 2000), and MgO's barriers on GaN are 2.3 eV for holes and 0.1 for electrons, against a measured 1.2 and 2.8 (Supardan and colleagues, 2019)."], "caution": "Some of these results are doubtful; see the notes after them.", "against_photoemission": "This very pair wasn't compared. In the check's TiO₂ on GaN, the insulator's conduction edge over the channel's valence edge is 0.53 eV above one group's measured value, and the barrier for holes is 0.34 eV above one group's measured value. This design may miss by another amount.", "quench_ps": 13.8, "barriers_ev": {"electrons": 1.365, "holes": 0.663}, "r2scan_gap_at_one_k_point_ev": 2.347, "largest_force_left_ev_angstrom": 0.126, "structure_from_learned_potential": {"lattice_angstrom": [[9.567, 5.524, 0.0], [-9.567, 5.524, 0.0], [0.0, 0.0, 46.136]], "sites_fractional": [["Ga", 0.0003, 0.5058, 0.6051], ["Ga", 0.1666, 0.8355, 0.6072], ["Ga", 0.9999, 0.0005, 0.6077], ["Ga", 0.1679, 0.3343, 0.6071], ["Ga", 0.3354, 0.6706, 0.6087], ["Ga", 0.3288, 0.1639, 0.6092], ["Ga", 0.4999, 0.4992, 0.6085], ["Ga", 0.6681, 0.8345, 0.6088], ["Ga", 0.4975, 0.9981, 0.6083], ["Ga", 0.6654, 0.3357, 0.6071], ["Ga", 0.8332, 0.6671, 0.6075], ["Ga", 0.8329, 0.1692, 0.6067], ["N", 0.1702, 0.6708, 0.5934], ["N", 0.3334, 0.0011, 0.5943], ["N", 0.1651, 0.1659, 0.5936], ["N", 0.3365, 0.5039, 0.5946], ["N", 0.5037, 0.8364, 0.5941], ["N", 0.496, 0.331, 0.5946], ["N", 0.6659, 0.6658, 0.5944], ["N", 0.8334, 0.0023, 0.5944], ["N", 0.6635, 0.1672, 0.5943], ["N", 0.8303, 0.5003, 0.593], ["N", 0.9985, 0.8322, 0.5936], ["N", 1.0, 0.3364, 0.5936], ["Ga", 0.1681, 0.6678, 0.5515], ["Ga", 0.3337, 0.0005, 0.552], ["Ga", 0.1666, 0.1663, 0.5518], ["Ga", 0.3342, 0.501, 0.5522], ["Ga", 0.5008, 0.8338, 0.5521], ["Ga", 0.4989, 0.3328, 0.5521], ["Ga", 0.6664, 0.6664, 0.5521], ["Ga", 0.8333, 0.9999, 0.552], ["Ga", 0.6659, 0.1664, 0.5519], ["Ga", 0.8326, 0.5001, 0.5511], ["Ga", 0.9998, 0.8331, 0.5516], ["Ga", 0.0002, 0.3334, 0.5515], ["N", 0.0, 0.5, 0.538], ["N", 0.1667, 0.8333, 0.538], ["N", 0.0, 0.0, 0.538], ["N", 0.1667, 0.3333, 0.538], ["N", 0.3333, 0.6667, 0.538], ["N", 0.3333, 0.1667, 0.538], ["N", 0.5, 0.5, 0.538], ["N", 0.6667, 0.8333, 0.538], ["N", 0.5, 0.0, 0.538], ["N", 0.6667, 0.3333, 0.538], ["N", 0.8333, 0.6667, 0.538], ["N", 0.8333, 0.1667, 0.538], ["Ga", 0.0, 0.5, 0.4956], ["Ga", 0.1667, 0.8333, 0.4956], ["Ga", 0.0, 0.0, 0.4956], ["Ga", 0.1667, 0.3333, 0.4956], ["Ga", 0.3333, 0.6667, 0.4956], ["Ga", 0.3333, 0.1667, 0.4956], ["Ga", 0.5, 0.5, 0.4956], ["Ga", 0.6667, 0.8333, 0.4956], ["Ga", 0.5, 0.0, 0.4956], ["Ga", 0.6667, 0.3333, 0.4956], ["Ga", 0.8333, 0.6667, 0.4956], ["Ga", 0.8333, 0.1667, 0.4956], ["N", 0.1667, 0.6667, 0.4817], ["N", 0.3333, 1.0, 0.4817], ["N", 0.1667, 0.1667, 0.4817], ["N", 0.3333, 0.5, 0.4817], ["N", 0.5, 0.8333, 0.4817], ["N", 0.5, 0.3333, 0.4817], ["N", 0.6667, 0.6667, 0.4817], ["N", 0.8333, 1.0, 0.4817], ["N", 0.6667, 0.1667, 0.4817], ["N", 0.8333, 0.5, 0.4817], ["N", 0.0, 0.8333, 0.4817], ["N", 1.0, 0.3333, 0.4817], ["Ga", 0.1667, 0.6667, 0.4393], ["Ga", 0.3333, 1.0, 0.4393], ["Ga", 0.1667, 0.1667, 0.4393], ["Ga", 0.3333, 0.5, 0.4393], ["Ga", 0.5, 0.8333, 0.4393], ["Ga", 0.5, 0.3333, 0.4393], ["Ga", 0.6667, 0.6667, 0.4393], ["Ga", 0.8333, 1.0, 0.4393], ["Ga", 0.6667, 0.1667, 0.4393], ["Ga", 0.8333, 0.5, 0.4393], ["Ga", 0.0, 0.8333, 0.4393], ["Ga", 1.0, 0.3333, 0.4393], ["N", 0.0, 0.5, 0.4254], ["N", 0.1667, 0.8333, 0.4254], ["N", 0.0, 0.0, 0.4254], ["N", 0.1667, 0.3333, 0.4254], ["N", 0.3333, 0.6667, 0.4254], ["N", 0.3333, 0.1667, 0.4254], ["N", 0.5, 0.5, 0.4254], ["N", 0.6667, 0.8333, 0.4254], ["N", 0.5, 0.0, 0.4254], ["N", 0.6667, 0.3333, 0.4254], ["N", 0.8333, 0.6667, 0.4254], ["N", 0.8333, 0.1667, 0.4254], ["Ga", 0.0, 0.5, 0.383], ["Ga", 0.1667, 0.8333, 0.383], ["Ga", 0.0, 0.0, 0.383], ["Ga", 0.1667, 0.3333, 0.383], ["Ga", 0.3333, 0.6667, 0.383], ["Ga", 0.3333, 0.1667, 0.383], ["Ga", 0.5, 0.5, 0.383], ["Ga", 0.6667, 0.8333, 0.383], ["Ga", 0.5, 0.0, 0.383], ["Ga", 0.6667, 0.3333, 0.383], ["Ga", 0.8333, 0.6667, 0.383], ["Ga", 0.8333, 0.1667, 0.383], ["N", 0.1667, 0.6667, 0.3691], ["N", 0.3333, 1.0, 0.3691], ["N", 0.1667, 0.1667, 0.3691], ["N", 0.3333, 0.5, 0.3691], ["N", 0.5, 0.8333, 0.3691], ["N", 0.5, 0.3333, 0.3691], ["N", 0.6667, 0.6667, 0.3691], ["N", 0.8333, 1.0, 0.3691], ["N", 0.6667, 0.1667, 0.3691], ["N", 0.8333, 0.5, 0.3691], ["N", 0.0, 0.8333, 0.3691], ["N", 1.0, 0.3333, 0.3691], ["H", 0.3333, 1.0, 0.347], ["H", 0.1667, 0.1667, 0.347], ["H", 0.3333, 0.5, 0.347], ["H", 0.5, 0.8333, 0.347], ["H", 0.6667, 0.6667, 0.347], ["H", 0.6667, 0.1667, 0.347], ["H", 0.8333, 0.5, 0.347], ["H", 0.0, 0.8333, 0.347], ["H", 1.0, 0.3333, 0.347], ["Ga", 0.0021, 0.5038, 0.001], ["Ga", 0.1687, 0.8359, 0.0013], ["Ga", 0.999, 0.0022, 0.0005], ["Ga", 0.1671, 0.332, 0.9965], ["Ga", 0.3315, 0.6638, 0.9987], ["Ga", 0.3344, 0.1691, 0.0071], ["Ga", 0.5006, 0.5029, 0.9984], ["Ga", 0.6675, 0.8342, 0.0003], ["Ga", 0.5062, 0.0013, 0.9994], ["Ga", 0.6699, 0.3347, 0.9999], ["Ga", 0.8352, 0.6717, 0.9998], ["Ga", 0.8324, 0.1687, 0.001], ["N", 0.1684, 0.6698, 0.014], ["N", 0.3369, 0.0022, 0.0137], ["N", 0.1674, 0.1692, 0.0141], ["N", 0.3305, 0.497, 0.0129], ["N", 0.4964, 0.8299, 0.0137], ["N", 0.5029, 0.3359, 0.0132], ["N", 0.6675, 0.6665, 0.0141], ["N", 0.8352, 0.0038, 0.0145], ["N", 0.6667, 0.1686, 0.015], ["N", 0.835, 0.5047, 0.0138], ["N", 0.003, 0.8372, 0.0142], ["N", 0.0039, 0.3358, 0.0129], ["Ga", 0.1674, 0.6667, 0.0564], ["Ga", 0.3342, 0.9988, 0.057], ["Ga", 0.165, 0.1675, 0.0569], ["Ga", 0.3327, 0.4994, 0.0553], ["Ga", 0.4993, 0.8322, 0.0559], ["Ga", 0.5026, 0.3361, 0.0567], ["Ga", 0.6669, 0.6667, 0.056], ["Ga", 0.8331, 0.0003, 0.0565], ["Ga", 0.6667, 0.1668, 0.0566], ["Ga", 0.8338, 0.5012, 0.0562], ["Ga", 0.9999, 0.8335, 0.0564], ["Ga", 0.0012, 0.3336, 0.0557], ["N", 0.0, 0.5, 0.0702], ["N", 0.1667, 0.8333, 0.0702], ["N", 0.0, 0.0, 0.0702], ["N", 0.1667, 0.3333, 0.0702], ["N", 0.3333, 0.6667, 0.0702], ["N", 0.3333, 0.1667, 0.0702], ["N", 0.5, 0.5, 0.0702], ["N", 0.6667, 0.8333, 0.0702], ["N", 0.5, 0.0, 0.0702], ["N", 0.6667, 0.3333, 0.0702], ["N", 0.8333, 0.6667, 0.0702], ["N", 0.8333, 0.1667, 0.0702], ["Ga", 0.0, 0.5, 0.1126], ["Ga", 0.1667, 0.8333, 0.1126], ["Ga", 0.0, 0.0, 0.1126], ["Ga", 0.1667, 0.3333, 0.1126], ["Ga", 0.3333, 0.6667, 0.1126], ["Ga", 0.3333, 0.1667, 0.1126], ["Ga", 0.5, 0.5, 0.1126], ["Ga", 0.6667, 0.8333, 0.1126], ["Ga", 0.5, 0.0, 0.1126], ["Ga", 0.6667, 0.3333, 0.1126], ["Ga", 0.8333, 0.6667, 0.1126], ["Ga", 0.8333, 0.1667, 0.1126], ["N", 0.1667, 0.6667, 0.1265], ["N", 0.3333, 1.0, 0.1265], ["N", 0.1667, 0.1667, 0.1265], ["N", 0.3333, 0.5, 0.1265], ["N", 0.5, 0.8333, 0.1265], ["N", 0.5, 0.3333, 0.1265], ["N", 0.6667, 0.6667, 0.1265], ["N", 0.8333, 1.0, 0.1265], ["N", 0.6667, 0.1667, 0.1265], ["N", 0.8333, 0.5, 0.1265], ["N", 0.0, 0.8333, 0.1265], ["N", 1.0, 0.3333, 0.1265], ["Ga", 0.1667, 0.6667, 0.1689], ["Ga", 0.3333, 1.0, 0.1689], ["Ga", 0.1667, 0.1667, 0.1689], ["Ga", 0.3333, 0.5, 0.1689], ["Ga", 0.5, 0.8333, 0.1689], ["Ga", 0.5, 0.3333, 0.1689], ["Ga", 0.6667, 0.6667, 0.1689], ["Ga", 0.8333, 1.0, 0.1689], ["Ga", 0.6667, 0.1667, 0.1689], ["Ga", 0.8333, 0.5, 0.1689], ["Ga", 0.0, 0.8333, 0.1689], ["Ga", 1.0, 0.3333, 0.1689], ["N", 0.0, 0.5, 0.1828], ["N", 0.1667, 0.8333, 0.1828], ["N", 0.0, 0.0, 0.1828], ["N", 0.1667, 0.3333, 0.1828], ["N", 0.3333, 0.6667, 0.1828], ["N", 0.3333, 0.1667, 0.1828], ["N", 0.5, 0.5, 0.1828], ["N", 0.6667, 0.8333, 0.1828], ["N", 0.5, 0.0, 0.1828], ["N", 0.6667, 0.3333, 0.1828], ["N", 0.8333, 0.6667, 0.1828], ["N", 0.8333, 0.1667, 0.1828], ["Ga", 0.0, 0.5, 0.2252], ["Ga", 0.1667, 0.8333, 0.2252], ["Ga", 0.0, 0.0, 0.2252], ["Ga", 0.1667, 0.3333, 0.2252], ["Ga", 0.3333, 0.6667, 0.2252], ["Ga", 0.3333, 0.1667, 0.2252], ["Ga", 0.5, 0.5, 0.2252], ["Ga", 0.6667, 0.8333, 0.2252], ["Ga", 0.5, 0.0, 0.2252], ["Ga", 0.6667, 0.3333, 0.2252], ["Ga", 0.8333, 0.6667, 0.2252], ["Ga", 0.8333, 0.1667, 0.2252], ["N", 0.1667, 0.6667, 0.239], ["N", 0.3333, 1.0, 0.239], ["N", 0.1667, 0.1667, 0.239], ["N", 0.3333, 0.5, 0.239], ["N", 0.5, 0.8333, 0.239], ["N", 0.5, 0.3333, 0.239], ["N", 0.6667, 0.6667, 0.239], ["N", 0.8333, 1.0, 0.239], ["N", 0.6667, 0.1667, 0.239], ["N", 0.8333, 0.5, 0.239], ["N", 0.0, 0.8333, 0.239], ["N", 1.0, 0.3333, 0.239], ["H", 0.3333, 1.0, 0.2612], ["H", 0.1667, 0.1667, 0.2612], ["H", 0.3333, 0.5, 0.2612], ["H", 0.5, 0.8333, 0.2612], ["H", 0.6667, 0.6667, 0.2612], ["H", 0.6667, 0.1667, 0.2612], ["H", 0.8333, 0.5, 0.2612], ["H", 0.0, 0.8333, 0.2612], ["H", 1.0, 0.3333, 0.2612], ["O", 0.5508, 0.7292, 0.8633], ["Ti", 0.6684, 0.5044, 0.6692], ["O", 0.0172, 0.3441, 0.7005], ["O", 0.344, 0.7811, 0.8554], ["Ti", 0.6312, 0.5872, 0.7288], ["Mg", 0.3011, 0.3259, 0.6697], ["Ti", 0.0493, 0.5092, 0.7189], ["O", 0.156, 0.2101, 0.8987], ["Ti", 0.2621, 0.3447, 0.863], ["O", 0.3084, 0.8022, 0.9131], ["O", 0.9985, 0.834, 0.6908], ["Ti", 0.7725, 0.8633, 0.8172], ["O", 0.7181, 0.2315, 0.7742], ["Ti", 0.9815, 0.3737, 0.8871], ["O", 0.2943, 0.6413, 0.7933], ["O", 0.1713, 0.305, 0.9563], ["Ti", 0.0024, 0.161, 0.7086], ["Mg", 0.5001, 0.6797, 0.6744], ["Mg", 0.9615, 0.7269, 0.7294], ["Ti", 0.7722, 0.0377, 0.8817], ["O", 0.2581, 0.3687, 0.7681], ["O", 0.6799, 0.8454, 0.9619], ["O", 0.3249, 0.2176, 0.8594], ["O", 0.2186, 0.933, 0.8691], ["O", 0.0002, 0.347, 0.8016], ["O", 0.8321, 0.2066, 0.8659], ["O", 0.2115, 0.8626, 0.8108], ["O", 0.175, 0.8412, 0.96], ["Ti", 0.1745, 0.0051, 0.6746], ["Mg", 0.5193, 0.2961, 0.8373], ["O", 0.5955, 0.8038, 0.8037], ["O", 0.2046, 0.5534, 0.739], ["O", 0.8281, 0.1974, 0.6466], ["O", 0.8263, 0.9724, 0.8516], ["O", 0.9077, 0.4425, 0.7461], ["O", 0.9898, 0.9683, 0.647], ["O", 0.2203, 0.0848, 0.761], ["Mg", 0.6779, 0.9966, 0.9431], ["O", 0.1431, 0.2307, 0.8159], ["O", 0.4639, 0.8209, 0.697], ["O", 0.8538, 0.9915, 0.6954], ["O", 0.1586, 0.1501, 0.6945], ["Ti", 0.8924, 0.6088, 0.8235], ["O", 0.5956, 0.9666, 0.8993], ["Mg", 0.679, 0.2889, 0.7333], ["O", 0.7134, 0.6421, 0.905], ["Ti", 0.3839, 0.2533, 0.7634], ["Mg", 0.4265, 0.6875, 0.8287], ["Mg", 0.484, 0.7875, 0.7697], ["O", 0.9199, 0.5693, 0.6999], ["O", 0.2783, 0.6222, 0.9593], ["O", 0.1376, 0.7751, 0.7477], ["O", 0.6856, 0.8206, 0.6481], ["O", 0.3976, 0.9056, 0.7696], ["Ti", 0.3327, 0.9343, 0.8404], ["O", 0.0108, 0.6072, 0.7954], ["O", 0.487, 0.6841, 0.9172], ["O", 0.8222, 0.1792, 0.9611], ["Ti", 0.0438, 0.1489, 0.9306], ["Ti", 0.0161, 0.84, 0.9412], ["O", 0.6635, 0.3392, 0.6484], ["O", 0.1324, 0.5541, 0.902], ["O", 0.5069, 0.4821, 0.6495], ["O", 0.1631, 0.3391, 0.6459], ["Mg", 0.949, 0.1803, 0.8303], ["O", 0.337, 0.4792, 0.8324], ["O", 0.2931, 0.968, 0.6951], ["Mg", 0.3408, 0.4887, 0.9369], ["Ti", 0.8715, 0.3877, 0.786], ["Mg", 0.0742, 0.1081, 0.779], ["Ti", 0.4568, 0.7858, 0.8925], ["O", 0.8333, 0.6473, 0.6482], ["O", 0.9624, 0.6138, 0.8597], ["O", 0.0229, 0.7069, 0.9166], ["O", 0.703, 0.3476, 0.9608], ["O", 0.6398, 0.4321, 0.7042], ["O", 0.9863, 0.2937, 0.919], ["Ti", 0.8457, 0.3467, 0.9435], ["Ti", 0.1594, 0.6511, 0.9356], ["O", 0.8518, 0.7159, 0.96], ["O", 0.4723, 0.4245, 0.7419], ["O", 0.5011, 0.5137, 0.9596], ["O", 0.3646, 0.7075, 0.6474], ["O", 0.0266, 0.0139, 0.961], ["Ti", 0.5654, 0.5821, 0.8808], ["Ti", 0.0208, 0.6695, 0.669], ["O", 0.6048, 0.4801, 0.8575], ["O", 0.3485, 0.1118, 0.918], ["O", 0.0542, 0.9625, 0.9112], ["O", 0.3575, 0.4889, 0.6971], ["Mg", 0.0115, 0.3603, 0.6588], ["O", 0.0015, 0.5226, 0.6448], ["Ti", 0.3462, 0.5061, 0.7355], ["O", 0.6798, 0.6721, 0.6907], ["Mg", 0.8407, 0.576, 0.8947], ["O", 0.8314, 0.7347, 0.8184], ["O", 0.5139, 0.6688, 0.7415], ["O", 0.7707, 0.4269, 0.8149], ["Mg", 0.5203, 0.1136, 0.7863], ["O", 0.4777, 0.1739, 0.7452], ["O", 0.2973, 0.1515, 0.6487], ["Mg", 0.3647, 0.9688, 0.9374], ["Ti", 0.2051, 0.7459, 0.7819], ["O", 0.8545, 0.0356, 0.9152], ["O", 0.9973, 0.5073, 0.9599], ["O", 0.8899, 0.0128, 0.7976], ["Mg", 0.1463, 0.7307, 0.8801], ["O", 0.8335, 0.3992, 0.9058], ["O", 0.6856, 0.188, 0.6993], ["O", 0.0006, 0.1508, 0.7445], ["O", 0.3751, 0.4533, 0.8922], ["Mg", 0.3052, 0.9777, 0.7399], ["Ti", 0.1986, 0.4042, 0.8022], ["Ti", 0.8406, 0.8576, 0.6721], ["O", 0.0927, 0.3489, 0.8602], ["Mg", 0.6588, 0.6821, 0.9428], ["O", 0.7828, 0.6597, 0.7481], ["Ti", 0.2308, 0.0845, 0.8913], ["Ti", 0.6622, 0.1735, 0.6633], ["O", 0.4889, 0.0902, 0.8307], ["Ti", 0.3476, 0.8309, 0.6752], ["O", 0.5173, 0.0033, 0.9605], ["O", 0.463, 0.271, 0.797], ["O", 0.1645, 0.8398, 0.6475], ["O", 0.5024, 0.01, 0.6491], ["O", 0.169, 0.6721, 0.6894]]}, "structure_after_r2scan": {"lattice_angstrom": [[9.567, 5.524, 0.0], [-9.567, 5.524, 0.0], [0.0, 0.0, 46.136]], "sites_fractional": [["Ga", 0.0006, 0.5045, 0.6057], ["Ga", 0.1665, 0.8345, 0.6076], ["Ga", 0.0004, 0.9997, 0.608], ["Ga", 0.1686, 0.3336, 0.6075], ["Ga", 0.3362, 0.67, 0.609], ["Ga", 0.3292, 0.1634, 0.6096], ["Ga", 0.5003, 0.4988, 0.6087], ["Ga", 0.669, 0.8338, 0.6091], ["Ga", 0.4978, 0.9974, 0.6085], ["Ga", 0.6655, 0.3353, 0.6072], ["Ga", 0.8338, 0.6662, 0.6079], ["Ga", 0.8332, 0.1685, 0.6069], ["N", 0.1704, 0.6699, 0.5939], ["N", 0.3336, 0.0004, 0.5946], ["N", 0.1657, 0.1652, 0.5939], ["N", 0.3368, 0.5033, 0.5948], ["N", 0.5044, 0.8359, 0.5943], ["N", 0.4962, 0.3306, 0.5948], ["N", 0.6667, 0.6652, 0.5946], ["N", 0.8341, 0.0018, 0.5946], ["N", 0.6639, 0.1668, 0.5945], ["N", 0.8312, 0.4998, 0.5933], ["N", 0.9989, 0.8317, 0.5938], ["N", 0.0007, 0.3358, 0.5939], ["Ga", 0.1681, 0.6677, 0.5518], ["Ga", 0.3336, 0.0005, 0.5522], ["Ga", 0.1666, 0.1663, 0.552], ["Ga", 0.3342, 0.501, 0.5523], ["Ga", 0.5009, 0.8338, 0.5522], ["Ga", 0.4988, 0.3327, 0.5523], ["Ga", 0.6665, 0.6664, 0.5522], ["Ga", 0.8334, 0.9999, 0.5521], ["Ga", 0.6658, 0.1664, 0.552], ["Ga", 0.8328, 0.5001, 0.5514], ["Ga", 0.9998, 0.833, 0.5518], ["Ga", 0.0004, 0.3335, 0.5517], ["N", 0.0, 0.5, 0.538], ["N", 0.1667, 0.8333, 0.538], ["N", 0.0, 0.0, 0.538], ["N", 0.1667, 0.3333, 0.538], ["N", 0.3333, 0.6667, 0.538], ["N", 0.3333, 0.1667, 0.538], ["N", 0.5, 0.5, 0.538], ["N", 0.6667, 0.8333, 0.538], ["N", 0.5, 0.0, 0.538], ["N", 0.6667, 0.3333, 0.538], ["N", 0.8333, 0.6667, 0.538], ["N", 0.8333, 0.1667, 0.538], ["Ga", 0.0, 0.5, 0.4956], ["Ga", 0.1667, 0.8333, 0.4956], ["Ga", 0.0, 0.0, 0.4956], ["Ga", 0.1667, 0.3333, 0.4956], ["Ga", 0.3333, 0.6667, 0.4956], ["Ga", 0.3333, 0.1667, 0.4956], ["Ga", 0.5, 0.5, 0.4956], ["Ga", 0.6667, 0.8333, 0.4956], ["Ga", 0.5, 0.0, 0.4956], ["Ga", 0.6667, 0.3333, 0.4956], ["Ga", 0.8333, 0.6667, 0.4956], ["Ga", 0.8333, 0.1667, 0.4956], ["N", 0.1667, 0.6667, 0.4817], ["N", 0.3333, 1.0, 0.4817], ["N", 0.1667, 0.1667, 0.4817], ["N", 0.3333, 0.5, 0.4817], ["N", 0.5, 0.8333, 0.4817], ["N", 0.5, 0.3333, 0.4817], ["N", 0.6667, 0.6667, 0.4817], ["N", 0.8333, 1.0, 0.4817], ["N", 0.6667, 0.1667, 0.4817], ["N", 0.8333, 0.5, 0.4817], ["N", 0.0, 0.8333, 0.4817], ["N", 1.0, 0.3333, 0.4817], ["Ga", 0.1667, 0.6667, 0.4393], ["Ga", 0.3333, 1.0, 0.4393], ["Ga", 0.1667, 0.1667, 0.4393], ["Ga", 0.3333, 0.5, 0.4393], ["Ga", 0.5, 0.8333, 0.4393], ["Ga", 0.5, 0.3333, 0.4393], ["Ga", 0.6667, 0.6667, 0.4393], ["Ga", 0.8333, 1.0, 0.4393], ["Ga", 0.6667, 0.1667, 0.4393], ["Ga", 0.8333, 0.5, 0.4393], ["Ga", 0.0, 0.8333, 0.4393], ["Ga", 1.0, 0.3333, 0.4393], ["N", 0.0, 0.5, 0.4254], ["N", 0.1667, 0.8333, 0.4254], ["N", 0.0, 0.0, 0.4254], ["N", 0.1667, 0.3333, 0.4254], ["N", 0.3333, 0.6667, 0.4254], ["N", 0.3333, 0.1667, 0.4254], ["N", 0.5, 0.5, 0.4254], ["N", 0.6667, 0.8333, 0.4254], ["N", 0.5, 0.0, 0.4254], ["N", 0.6667, 0.3333, 0.4254], ["N", 0.8333, 0.6667, 0.4254], ["N", 0.8333, 0.1667, 0.4254], ["Ga", 0.0, 0.5, 0.383], ["Ga", 0.1667, 0.8333, 0.383], ["Ga", 0.0, 0.0, 0.383], ["Ga", 0.1667, 0.3333, 0.383], ["Ga", 0.3333, 0.6667, 0.383], ["Ga", 0.3333, 0.1667, 0.383], ["Ga", 0.5, 0.5, 0.383], ["Ga", 0.6667, 0.8333, 0.383], ["Ga", 0.5, 0.0, 0.383], ["Ga", 0.6667, 0.3333, 0.383], ["Ga", 0.8333, 0.6667, 0.383], ["Ga", 0.8333, 0.1667, 0.383], ["N", 0.1667, 0.6667, 0.3691], ["N", 0.3333, 1.0, 0.3691], ["N", 0.1667, 0.1667, 0.3691], ["N", 0.3333, 0.5, 0.3691], ["N", 0.5, 0.8333, 0.3691], ["N", 0.5, 0.3333, 0.3691], ["N", 0.6667, 0.6667, 0.3691], ["N", 0.8333, 1.0, 0.3691], ["N", 0.6667, 0.1667, 0.3691], ["N", 0.8333, 0.5, 0.3691], ["N", 0.0, 0.8333, 0.3691], ["N", 1.0, 0.3333, 0.3691], ["H", 0.3333, 1.0, 0.347], ["H", 0.1667, 0.1667, 0.347], ["H", 0.3333, 0.5, 0.347], ["H", 0.5, 0.8333, 0.347], ["H", 0.6667, 0.6667, 0.347], ["H", 0.6667, 0.1667, 0.347], ["H", 0.8333, 0.5, 0.347], ["H", 0.0, 0.8333, 0.347], ["H", 1.0, 0.3333, 0.347], ["Ga", 0.0004, 0.5008, 0.0006], ["Ga", 0.1663, 0.8331, 0.001], ["Ga", 0.9984, 0.9995, 0.0003], ["Ga", 0.1668, 0.3292, 0.996], ["Ga", 0.3294, 0.6609, 0.9986], ["Ga", 0.3331, 0.1675, 0.0066], ["Ga", 0.499, 0.5005, 0.9989], ["Ga", 0.6658, 0.8319, 0.0006], ["Ga", 0.5045, 0.9989, 0.9994], ["Ga", 0.6691, 0.3331, 0.9996], ["Ga", 0.8337, 0.6698, 1.0], ["Ga", 0.8312, 0.1668, 0.0008], ["N", 0.1664, 0.6672, 0.0139], ["N", 0.3349, 0.0, 0.0134], ["N", 0.1662, 0.167, 0.0142], ["N", 0.3289, 0.4948, 0.0131], ["N", 0.4947, 0.8278, 0.0138], ["N", 0.5022, 0.3337, 0.0134], ["N", 0.6664, 0.6647, 0.0144], ["N", 0.8344, 0.0021, 0.0143], ["N", 0.6655, 0.1669, 0.0149], ["N", 0.8342, 0.5026, 0.0138], ["N", 0.0018, 0.835, 0.0144], ["N", 0.0031, 0.3336, 0.0127], ["Ga", 0.1671, 0.6664, 0.0562], ["Ga", 0.334, 0.9986, 0.0567], ["Ga", 0.1649, 0.1674, 0.0567], ["Ga", 0.3322, 0.4991, 0.0553], ["Ga", 0.4989, 0.8318, 0.0558], ["Ga", 0.5024, 0.3356, 0.0565], ["Ga", 0.6668, 0.6666, 0.0561], ["Ga", 0.8332, 0.0002, 0.0562], ["Ga", 0.6666, 0.1667, 0.0564], ["Ga", 0.8337, 0.5009, 0.056], ["Ga", 0.9997, 0.8333, 0.0563], ["Ga", 0.0011, 0.3333, 0.0555], ["N", 0.0, 0.5, 0.0702], ["N", 0.1667, 0.8333, 0.0702], ["N", 0.0, 0.0, 0.0702], ["N", 0.1667, 0.3333, 0.0702], ["N", 0.3333, 0.6667, 0.0702], ["N", 0.3333, 0.1667, 0.0702], ["N", 0.5, 0.5, 0.0702], ["N", 0.6667, 0.8333, 0.0702], ["N", 0.5, 0.0, 0.0702], ["N", 0.6667, 0.3333, 0.0702], ["N", 0.8333, 0.6667, 0.0702], ["N", 0.8333, 0.1667, 0.0702], ["Ga", 0.0, 0.5, 0.1126], ["Ga", 0.1667, 0.8333, 0.1126], ["Ga", 0.0, 0.0, 0.1126], ["Ga", 0.1667, 0.3333, 0.1126], ["Ga", 0.3333, 0.6667, 0.1126], ["Ga", 0.3333, 0.1667, 0.1126], ["Ga", 0.5, 0.5, 0.1126], ["Ga", 0.6667, 0.8333, 0.1126], ["Ga", 0.5, 0.0, 0.1126], ["Ga", 0.6667, 0.3333, 0.1126], ["Ga", 0.8333, 0.6667, 0.1126], ["Ga", 0.8333, 0.1667, 0.1126], ["N", 0.1667, 0.6667, 0.1265], ["N", 0.3333, 1.0, 0.1265], ["N", 0.1667, 0.1667, 0.1265], ["N", 0.3333, 0.5, 0.1265], ["N", 0.5, 0.8333, 0.1265], ["N", 0.5, 0.3333, 0.1265], ["N", 0.6667, 0.6667, 0.1265], ["N", 0.8333, 1.0, 0.1265], ["N", 0.6667, 0.1667, 0.1265], ["N", 0.8333, 0.5, 0.1265], ["N", 0.0, 0.8333, 0.1265], ["N", 1.0, 0.3333, 0.1265], ["Ga", 0.1667, 0.6667, 0.1689], ["Ga", 0.3333, 1.0, 0.1689], ["Ga", 0.1667, 0.1667, 0.1689], ["Ga", 0.3333, 0.5, 0.1689], ["Ga", 0.5, 0.8333, 0.1689], ["Ga", 0.5, 0.3333, 0.1689], ["Ga", 0.6667, 0.6667, 0.1689], ["Ga", 0.8333, 1.0, 0.1689], ["Ga", 0.6667, 0.1667, 0.1689], ["Ga", 0.8333, 0.5, 0.1689], ["Ga", 0.0, 0.8333, 0.1689], ["Ga", 1.0, 0.3333, 0.1689], ["N", 0.0, 0.5, 0.1828], ["N", 0.1667, 0.8333, 0.1828], ["N", 0.0, 0.0, 0.1828], ["N", 0.1667, 0.3333, 0.1828], ["N", 0.3333, 0.6667, 0.1828], ["N", 0.3333, 0.1667, 0.1828], ["N", 0.5, 0.5, 0.1828], ["N", 0.6667, 0.8333, 0.1828], ["N", 0.5, 0.0, 0.1828], ["N", 0.6667, 0.3333, 0.1828], ["N", 0.8333, 0.6667, 0.1828], ["N", 0.8333, 0.1667, 0.1828], ["Ga", 0.0, 0.5, 0.2252], ["Ga", 0.1667, 0.8333, 0.2252], ["Ga", 0.0, 0.0, 0.2252], ["Ga", 0.1667, 0.3333, 0.2252], ["Ga", 0.3333, 0.6667, 0.2252], ["Ga", 0.3333, 0.1667, 0.2252], ["Ga", 0.5, 0.5, 0.2252], ["Ga", 0.6667, 0.8333, 0.2252], ["Ga", 0.5, 0.0, 0.2252], ["Ga", 0.6667, 0.3333, 0.2252], ["Ga", 0.8333, 0.6667, 0.2252], ["Ga", 0.8333, 0.1667, 0.2252], ["N", 0.1667, 0.6667, 0.239], ["N", 0.3333, 1.0, 0.239], ["N", 0.1667, 0.1667, 0.239], ["N", 0.3333, 0.5, 0.239], ["N", 0.5, 0.8333, 0.239], ["N", 0.5, 0.3333, 0.239], ["N", 0.6667, 0.6667, 0.239], ["N", 0.8333, 1.0, 0.239], ["N", 0.6667, 0.1667, 0.239], ["N", 0.8333, 0.5, 0.239], ["N", 0.0, 0.8333, 0.239], ["N", 1.0, 0.3333, 0.239], ["H", 0.3333, 1.0, 0.2612], ["H", 0.1667, 0.1667, 0.2612], ["H", 0.3333, 0.5, 0.2612], ["H", 0.5, 0.8333, 0.2612], ["H", 0.6667, 0.6667, 0.2612], ["H", 0.6667, 0.1667, 0.2612], ["H", 0.8333, 0.5, 0.2612], ["H", 0.0, 0.8333, 0.2612], ["H", 1.0, 0.3333, 0.2612], ["O", 0.5443, 0.7157, 0.8652], ["Ti", 0.6687, 0.5045, 0.6691], ["O", 0.0222, 0.34, 0.7013], ["O", 0.3469, 0.7772, 0.8559], ["Ti", 0.6357, 0.5858, 0.7287], ["Mg", 0.3016, 0.3232, 0.6702], ["Ti", 0.054, 0.5063, 0.719], ["O", 0.1526, 0.2007, 0.8963], ["Ti", 0.2623, 0.3364, 0.8606], ["O", 0.3046, 0.7948, 0.9133], ["O", 0.0007, 0.8337, 0.6911], ["Ti", 0.7857, 0.8609, 0.8182], ["O", 0.7254, 0.223, 0.7747], ["Ti", 0.9819, 0.362, 0.8876], ["O", 0.3042, 0.6353, 0.7945], ["O", 0.1731, 0.296, 0.9562], ["Ti", 0.0046, 0.1557, 0.7098], ["Mg", 0.5029, 0.6785, 0.6743], ["Mg", 0.9677, 0.7309, 0.7295], ["Ti", 0.7753, 0.0103, 0.8824], ["O", 0.2614, 0.367, 0.7692], ["O", 0.6746, 0.8398, 0.9622], ["O", 0.3339, 0.2134, 0.8593], ["O", 0.2213, 0.9271, 0.8694], ["O", 0.0136, 0.3484, 0.8008], ["O", 0.8466, 0.1802, 0.8657], ["O", 0.2134, 0.8529, 0.811], ["O", 0.1695, 0.8326, 0.9598], ["Ti", 0.1759, 0.0032, 0.6748], ["Mg", 0.5253, 0.2904, 0.8384], ["O", 0.6079, 0.8074, 0.8054], ["O", 0.2077, 0.5546, 0.7403], ["O", 0.828, 0.196, 0.6468], ["O", 0.8152, 0.9147, 0.8568], ["O", 0.9077, 0.434, 0.7455], ["O", 0.9927, 0.9696, 0.6473], ["O", 0.2286, 0.089, 0.7628], ["Mg", 0.6746, 0.9911, 0.9429], ["O", 0.1611, 0.2422, 0.8193], ["O", 0.4665, 0.8191, 0.6975], ["O", 0.8558, 0.9886, 0.6962], ["O", 0.1607, 0.1469, 0.6955], ["Ti", 0.9049, 0.6087, 0.8212], ["O", 0.5995, 0.9542, 0.8999], ["Mg", 0.6868, 0.2853, 0.7337], ["O", 0.7082, 0.6345, 0.9061], ["Ti", 0.3947, 0.2532, 0.7642], ["Mg", 0.4359, 0.6894, 0.8296], ["Mg", 0.4977, 0.7886, 0.7708], ["O", 0.9284, 0.5719, 0.7013], ["O", 0.2725, 0.6147, 0.9598], ["O", 0.1439, 0.7817, 0.7485], ["O", 0.6882, 0.8211, 0.6484], ["O", 0.4043, 0.9008, 0.7705], ["Ti", 0.3353, 0.9286, 0.8406], ["O", 0.0223, 0.6004, 0.794], ["O", 0.4781, 0.6722, 0.9187], ["O", 0.8166, 0.1757, 0.961], ["Ti", 0.0466, 0.137, 0.9299], ["Ti", 0.0108, 0.8277, 0.9401], ["O", 0.663, 0.3389, 0.6486], ["O", 0.1291, 0.545, 0.9023], ["O", 0.5073, 0.484, 0.6499], ["O", 0.1643, 0.337, 0.6464], ["Mg", 0.9658, 0.1959, 0.8304], ["O", 0.3541, 0.4824, 0.833], ["O", 0.2945, 0.9665, 0.6956], ["Mg", 0.3389, 0.4772, 0.9363], ["Ti", 0.879, 0.3822, 0.7852], ["Mg", 0.0866, 0.1199, 0.7813], ["Ti", 0.4538, 0.7752, 0.8934], ["O", 0.8351, 0.6472, 0.6488], ["O", 0.964, 0.6135, 0.8582], ["O", 0.0164, 0.6957, 0.9161], ["O", 0.7012, 0.3454, 0.9605], ["O", 0.6434, 0.4335, 0.7043], ["O", 0.9873, 0.2831, 0.9194], ["Ti", 0.8408, 0.3407, 0.9428], ["Ti", 0.1556, 0.6433, 0.9353], ["O", 0.8479, 0.7105, 0.9606], ["O", 0.4757, 0.4238, 0.7428], ["O", 0.4977, 0.5066, 0.9603], ["O", 0.3672, 0.7058, 0.6478], ["O", 0.027, 0.0061, 0.9611], ["Ti", 0.5637, 0.5692, 0.8811], ["Ti", 0.0243, 0.6674, 0.6695], ["O", 0.6266, 0.4716, 0.8609], ["O", 0.3537, 0.1115, 0.918], ["O", 0.0621, 0.9614, 0.9116], ["O", 0.3611, 0.4868, 0.6981], ["Mg", 0.0113, 0.3551, 0.6595], ["O", 0.0014, 0.5182, 0.6456], ["Ti", 0.3504, 0.5054, 0.7362], ["O", 0.6819, 0.6725, 0.691], ["Mg", 0.8184, 0.5536, 0.8897], ["O", 0.8431, 0.7326, 0.8143], ["O", 0.5177, 0.6675, 0.7422], ["O", 0.782, 0.4261, 0.8137], ["Mg", 0.5283, 0.111, 0.7872], ["O", 0.4857, 0.1712, 0.7461], ["O", 0.2995, 0.1508, 0.6492], ["Mg", 0.3603, 0.9618, 0.937], ["Ti", 0.2133, 0.7439, 0.7811], ["O", 0.8561, 0.0227, 0.917], ["O", 0.9923, 0.4985, 0.9597], ["O", 0.9074, 0.027, 0.8037], ["Mg", 0.1422, 0.7227, 0.8799], ["O", 0.832, 0.3877, 0.904], ["O", 0.6881, 0.1873, 0.699], ["O", 0.0009, 0.1421, 0.7459], ["O", 0.3784, 0.4407, 0.8917], ["Mg", 0.3104, 0.9786, 0.7404], ["Ti", 0.2144, 0.4181, 0.8025], ["Ti", 0.8432, 0.857, 0.6722], ["O", 0.103, 0.3626, 0.8597], ["Mg", 0.6535, 0.6756, 0.9433], ["O", 0.7874, 0.659, 0.7479], ["Ti", 0.2375, 0.0828, 0.8906], ["Ti", 0.6626, 0.1733, 0.663], ["O", 0.4938, 0.0838, 0.8313], ["Ti", 0.3515, 0.83, 0.6755], ["O", 0.5125, 0.9965, 0.9605], ["O", 0.4746, 0.2704, 0.7979], ["O", 0.1646, 0.8374, 0.6479], ["O", 0.503, 0.0085, 0.6494], ["O", 0.1734, 0.6702, 0.6898]]}, "definitions": "The barrier for holes is the channel's valence edge less the insulator's, and that for electrons is the insulator's conduction edge less the channel's. By our own rule, the glass's valence edge passes over one filled level for every 20 anions, which in oxides usually puts it 0.2 to 0.7 eV under the highest, and with nitrogen can put it further. Its conduction edge passes over up to as many empty levels that are spread over fewer than ten atoms.", "notes_on_the_results": {"known_limit": "Against 12 measured cases on GaN and SiC, ten of this method's conduction edges were within about 0.8 eV, as often high as low. MgO's was about 3 eV too low, and that of an oxide of Al and Ti 1.5 eV too high. So a change in the barrier for electrons between insulators was no better than predicting none. "}, "run_times": ["r²SCAN and HSE06 on the channel's crystal (4 atoms): 11 s on 16 vCPUs (Intel Xeon).", "melt, quench and vibrations of the glass with PET-MAD, 6 runs (112 atoms): 1,407 to 3,600 s each on 4 vCPUs (AMD EPYC, Intel Xeon).", "r²SCAN relaxation of the glass in the DFT code, 6 runs (112 atoms): 219 to 742 s each on 16 vCPUs (AMD EPYC, Intel Xeon).", "levels of the glass in the DFT code, once with HSE06 and twice with dielectric-dependent PBE0, 6 runs (112 atoms): 302 to 437 s each on 16 vCPUs (AMD EPYC).", "melt and quench of the insulator on the channel with PET-MAD, 10 runs (294 atoms): 836 to 1,898 s each on 16 vCPUs (AMD EPYC, Intel Xeon).", "r²SCAN relaxation of the stack in the DFT code, 10 runs (384 atoms): 339 to 1,080 s each on 16 vCPUs (AMD EPYC, Intel Xeon)."]}